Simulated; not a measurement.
{"formula": "C10H6Te2", "space_group": "P-1", "property": "refractive index and optical absorption", "method": {"name": "r²SCAN+rVV10 by independent particles, moved to HSE06's gap, without excitons, local fields, phonons or spin–orbit coupling", "program": "dft", "known_error": "In our tests on three crystals of molecules or rare-gas atoms the refractive index was 6 to 9% too high, partly because their relaxed cells are denser than the measured ones."}, "notes": ["Local fields, which are strong in a molecule or a molecular ion, would lower the index most along its bonds, and can halve the birefringence. If p, d or f levels of Te form a band edge, spin–orbit coupling mixes them, which can brighten a weak or forbidden transition, though not one that parity forbids, and can shrink the spread between polarisations.", "The onsets rest on HSE06's gap, which is too narrow in such crystals, and leave out excitons, which lower a real edge and so take back much of that error, or reverse it. In our two tests, that gap lay 0.3 and 0.4 eV above the measured edge of absorption.", "The remaining notes are on the crystal's structure and ground state.", "In a crystal of molecules, the gap in r²SCAN+rVV10 was typically 35 to 45% narrower than by G₀W₀ in our tests."], "values": {"refractive_index_at_long_wavelengths": 2.22, "electronic_permittivity": 4.92, "refractive_index_at_589_nm": 2.42, "refractive_index_at_589_nm_by_polarisation": {"at 11° from b": 1.96, "at 5° from a": 2.26, "nearly perpendicular to the ab plane": 2.94}, "birefringence_at_long_wavelengths": 0.734, "birefringence_at_589_nm": 0.983, "abbe_number": null, "onset_of_direct_absorption_at_1_per_μm_eV": 2.77, "onset_above_band_gap_eV": 0.16, "onset_of_direct_absorption_at_10_per_μm_eV": 3.01, "direct_absorption_at_589_nm_per_μm": 0, "efficiency_of_an_ideal_solar_cell_0.5_μm_thick_by_direct_absorption_percent": 6.8}, "structure": {"cell": {"a": 5.721, "b": 7.903, "c": 10.282, "alpha": 96.49, "beta": 102.89, "gamma": 90.95}, "sites": [["C", "2i", 0.0976, 0.0756, 0.1292], ["C", "2i", 0.1277, 0.0159, 0.8994], ["C", "2i", 0.1292, 0.9467, 0.6668], ["C", "2i", 0.2234, 0.0923, 0.0308], ["C", "2i", 0.2418, 0.0248, 0.789], ["C", "2i", 0.2676, 0.6547, 0.1979], ["C", "2i", 0.2739, 0.5694, 0.9557], ["C", "2i", 0.3766, 0.5777, 0.0937], ["C", "2i", 0.3876, 0.6557, 0.327], ["C", "2i", 0.3958, 0.4932, 0.8641], ["H", "2i", 0.0935, 0.7103, 0.1722], ["H", "2i", 0.1004, 0.6233, 0.9232], ["H", "2i", 0.1964, 0.9438, 0.5763], ["H", "2i", 0.3241, 0.7085, 0.4139], ["H", "2i", 0.3942, 0.1636, 0.0528], ["H", "2i", 0.4141, 0.0929, 0.8043], ["Te", "2i", 0.1972, 0.1713, 0.3324], ["Te", "2i", 0.2874, 0.4632, 0.6545]], "relaxed_in": "r²SCAN+rVV10", "starting_structure": "a measured one from the Crystallography Open Database"}, "ground_state": {"method": "r²SCAN+rVV10", "program": "dft", "energy_above_hull_meV_per_atom": 300, "magnetic_order": "none"}, "notes_on_the_results": {"notes": ["Every transition is moved up by 0.55 eV, which makes the least direct gap 2.72 eV, as in HSE06. The band gap in HSE06 is 2.61 eV, and without phonons nothing is absorbed between the two.", "The transition across r²SCAN+rVV10's least direct gap, at Γ, is weak: its Kane energy 2|p|²/m is 0.17 eV, as a mean over polarisations. The first transition at that point whose mean Kane energy is 1 eV or more lies 0.33 eV higher.", "Some polarisation reaches 1 per μm at 2.74 eV, and at 2.97 eV all of them do, a spread of 0.23 eV. The first polarisation lies at 48° from b and the last at 31° from c, 61° apart.", "Up to 10 eV, the mean ε₂, smoothed by 0.1 eV, has peaks of 6.3 at 3.3 eV, 5.8 at 4.3 eV, 4.7 at 5.9 eV and 3.2 at 8.2 eV.", "The mean index rises by 0.2343 from 656 to 486 nm, for an Abbe number of 6.1, which doesn't count, since the crystal absorbs at or near those wavelengths.", "Sunlight (AM1.5G) offers 4.9 mA/cm² above the band gap of 2.61 eV, of which a film 500 nm thick on a mirror, with no reflection at its front, absorbs 3.2 by direct transitions. With only the radiative loss of a perfect absorber with that gap, a film's efficiency would be 6.8%."]}, "run_times": {"this_property": ["HSE06 single point with band energies (36 atoms, 24 k-points, bands at 5 k-points): 42 s on 32 vCPUs (Intel Xeon).", "r²SCAN+rVV10 single point with independent-particle optics (36 atoms, 48 k-points, 178 bands, k·p interpolation between the k-points): 57 s on 16 vCPUs (Intel Xeon).", "r²SCAN+rVV10 single point with independent-particle optics (36 atoms, 48 k-points, 1 k-point for the optics, 50 empty bands): 14 s on 16 vCPUs (AMD EPYC).", "Together these used 41 vCPU-minutes."]}}